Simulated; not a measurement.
{"formula": "TiSnTe3", "space_group": "Pnma", "property": "orbital make-up of the electronic states", "method": {"name": "r²SCAN+rVV10, with Löwdin's projections of the states", "program": "our DFT code", "known_error": "In our tests on 61 crystals, our DFT code and VASP agreed within 0.05 eV on a centre and 1 point on a share nine times in ten, but another choice of orbitals often changes a share by 10 to 60% of itself, and typically moves a centre by 0.1 eV, or by 0.3 for an early metal's d and 0.7 for a metal's p."}, "notes": ["Our DFT code projects the states on free atoms' orbitals, made orthogonal by Löwdin's method, and our own script averages over energy, so counts and shares are approximate.", "A shell's centre is the mean energy of the middle 80% of its filled states, over all its element's atoms, and its marks are the means around their 10% and 90% points. Its count includes its share of the bonds, so a formally empty shell has one too.", "Energies are from the Fermi level, and states are counted down to −17 eV. A shell may have gaps between its marks, so its centre is a mean and needn't be a level. Weight in a distant band can pull a mark far out, and the centre too.", "Densities of states are of both spins, and are converged to about 5%, except beside narrow peaks and in dips. Those at the Fermi level are averaged over about 0.1 eV, so beside a steep edge they take in its tail.", "The rest of the states lies in shells that aren't named, such as most elements' outer s, or in no orbital, as between the atoms. Most metals' empty p shells aren't projected on, so their neighbours' counts and shares take in part of that weight.", "These states are calculated without spin–orbit coupling, which would split Sn 5p and Te 5p.", "The remaining notes are on the crystal's structure and ground state.", "The ground state's band edges weren't searched for again with spin–orbit coupling, so its gap with that may be too wide. The ground state's two gaps alone don't show whether spin–orbit coupling has inverted the bands."], "caution": "The crystal's structure or ground state is in some doubt; see the notes after the results.", "values": {"filled_shells": {"Ti 3d": {"electrons_per_atom": 2.7, "centre_eV": -2.5, "lower_mark_eV": -5.8, "upper_mark_eV": -1.0}, "Sn 5s": {"electrons_per_atom": 1.8, "centre_eV": -6.3, "lower_mark_eV": -9.9, "upper_mark_eV": -1.6}, "Sn 5p": {"electrons_per_atom": 2.0, "centre_eV": null, "lower_mark_eV": null, "upper_mark_eV": -1.4}, "Te 5s": {"electrons_per_atom": 1.8, "centre_eV": -11.36, "lower_mark_eV": -12.2, "upper_mark_eV": -8.2}, "Te 5p": {"electrons_per_atom": 4.4, "centre_eV": -2.84, "lower_mark_eV": -5.1, "upper_mark_eV": -1.1}}, "states_at_the_fermi_level_per_eV_per_atom": 0.11, "mean_states_per_eV_per_atom_in_ranges_from_the_fermi_level": {"−1.5 to 0 eV": 0.42, "−0.3 to 0 eV": 0.16, "0 to 0.3 eV": 0.4, "0 to 1.5 eV": 0.83}, "shares_at_the_fermi_level_percent": {"Ti 3d": 49, "Te 5p": 38, "Sn 5p": 4, "Sn 5s": 3, "Te 5s": 1, "the rest": 4}, "states_at_the_fermi_level_per_eV_per_atom_of_its_element": {"Ti 3d": 0.27, "Sn 5s": 0.016, "Sn 5p": 0.024, "Te 5s": 0.003, "Te 5p": 0.071}}, "structure": {"cell": {"a": 9.984, "b": 3.991, "c": 15.214}, "sites": [["Ti", "4c", 0.1533, 0.25, 0.0461], ["Sn", "4c", 0.0512, 0.25, 0.6602], ["Te", "4c", 0.0163, 0.25, 0.8896], ["Te", "4c", 0.1749, 0.25, 0.4828], ["Te", "4c", 0.2567, 0.25, 0.2171]], "relaxed_in": "r²SCAN+rVV10", "starting_structure": "a calculated one from the Alexandria database"}, "ground_state": {"method": "r²SCAN+rVV10", "program": "our DFT code", "energy_above_hull_meV_per_atom": 40, "magnetic_order": "none"}, "notes_on_the_results": {"notes": ["Part of Sn 5p lies far down, among the s bands, which pull its lower mark down to −10.9 eV, and can pull its centre too, which comes out at −3.77 eV, so neither is given as a value.", "Within 1.5 eV of the Fermi level the density of states, per eV and atom and averaged over about 0.1 eV, is highest (1.95) at +0.80 eV. It stays above half of that from +0.53 to +1.03 eV. Within 1.5 eV of the Fermi level it is lowest (0.095) at +1.30 eV.", "The remaining notes are on the crystal's structure and ground state.", "The ground state's bands, in r²SCAN+rVV10, touch or overlap only slightly, and that functional can close a real gap."]}, "run_times": {"this_property": ["Our DFT code, r²SCAN+rVV10 single point with density of states (20 atoms, 108 k-points, 595-point k-mesh for the density of states): 3.2 min on 16 vCPUs (Intel Xeon)."]}}